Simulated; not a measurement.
{"property": "capture of carriers at a defect's level", "host": "bixbyite In₂O₃", "formula": "In2O3", "space_group": "Ia-3", "defect": "Ge on a site of In next to N on a site of O", "symbol": "Ge_In–N_O", "level": "(+1/0)", "lies_on": "site 1 of In's 2 kinds (6 O at a mean 2.18 Å in the crystal)", "series": ["Capture at the levels of Ge_In–N_O in bixbyite In₂O₃", "Capture at the (+1/0) level of Ge_In in bixbyite In₂O₃, alone and with a neighbouring defect", "Capture at the (+1/0) level of N_O in bixbyite In₂O₃, alone and with a neighbouring defect"], "method": "Every value is calculated by DFT, and not measured, in our plane-wave PAW DFT code. Each is under its method's name: the screened hybrid HSE06; DD-r²SCAN, which is r²SCAN with a share of 1/ε∞ = 0.232 of unscreened exact exchange; the middle-range hybrid HISS; or plain r²SCAN, whose gap is too narrow. The cell has 160 sites, on r²SCAN's lattice, with one mean-value k-point and smooth cutoffs centred on 510 eV (HSE06 and HISS) and 540 eV (DD-r²SCAN and r²SCAN). Each charge's start came from a search of many sites, shapes and spins in r²SCAN and HSE06, on an earlier build. HSE06 relaxed those starts. To find two states that a downhill path joins, one charge's structure is then given the other charge and relaxed. Each method relaxed both states at those spins, and followed each along the line through the minima, with closed shells kept unpolarised. Lower electronic states were searched for at both minima's structures, and not at the other points. The points take a looser SCF tolerance than the default, which moved a test's energy by under 0.2 meV. Where the carrier leaves its orbital on the defect, the difference of the two curves is extended as a straight line. Levels have Kumagai and Oba's correction (Phys. Rev. B 89, 195205), and count from that method's own band edges. The ions beyond the cell are added, as a second vibration that a point charge displaces, to the relaxation energies, Huang–Rhys factors, light, barriers and cross-sections. Cross-sections follow Alkauskas, Yan and Van de Walle (Phys. Rev. B 90, 075202), on each method's anharmonic curves. All take HSE06's electron–phonon coupling with the bands within 26 meV of the edge, uncorrected for the cell's charge, and a point charge's Sommerfeld factor at HSE06's harmonic mean mass. That analysis is by our own code. There is no spin–orbit coupling, dispersion term, vibrational entropy or narrowing of the gap by vibrations.", "lab_check": {"result": "This kind missed most of the marks that were set before it was compared with measurements. Only its levels passed. The figures are HSE06's, mostly for Si, Ge and GaN, and no gate oxide or silicon nitride was checked.", "levels": "Passed in HSE06 and DD-r²SCAN, and missed in the other two. 55 of 57 were found, and missed by 0.13 eV on average (10% of the gap), and by up to 0.67. DD-r²SCAN's missed by 0.13, HISS's by 0.18 and r²SCAN's by 0.28. Differences within a host missed by 0.14 eV, which is 90% of their mean size, though those over 0.2 eV had the right sign in 93% of pairs. The only three in oxides (Ga₂O₃ and ZnO) were all about 0.4 eV too shallow (34 to 71% of their depth). HSE06's gaps of GaN and AlN are 8% too narrow, and the other hybrids' 5 to 16% too wide. Oxides' gaps may be further off.", "relaxation_energies": "Missed. 20 were too large by 0.17 eV on average (53% of the measured mean), as an offset and not a factor, and the other hybrids' were larger still. In GaN about 0.07 eV of that comes from how the measured ones are defined. Changes within a host were good to 28%, and those over 0.1 eV had the right sign in 96% of pairs. Ten phonon energies were 37% too low, largely as they leave out the ions beyond the cell.", "light": "Missed. All 16 energies were too low, by 0.45 eV on average (17%; DD-r²SCAN's missed by 12% and HISS's by 11%) and by up to 1.3 in ZnO, though changes over 0.2 eV within a host all had the right sign. Ten widths in GaN were within 11% on average, but their order was unreliable.", "cross_sections": "Missed badly. 30 of 44 got a value. The 16 that release under three times their relaxation energy were off by a median factor of 10, and by up to 10⁵. The other 14 were off by a median factor of about 6,000, and by up to 10¹⁰ or more, nearly all too low, as were all 7 at attractive centres.", "barriers": "Missed. The cross-sections' own had a value for only 11, which missed by 0.02 eV on average, or as much as their size. Of the 16 classical barriers on the curves, 8 were under 0.1 eV, and the rest were 0.12 to 2.3 eV. So a high barrier or a small cross-section here doesn't show that the real capture is slow."}, "known_error": "A random sample, of 69 levels of 25 defects, was repeated in HSE06 in a cell about twice as large, at one k-point. In gaps over 2 eV the levels moved by 0.3% of the gap on average, the relaxation energies by 1.5% of their mean and the barriers by 5% of theirs. In narrower gaps those were 1.3%, 7% and 27%, the last mostly in a few cases. Cross-sections typically moved under twofold, but at worst by over 10⁵ (in Ge). By the later, fuller set of those repeats, about one in nine distances between the minima, and one in seven Huang–Rhys factors, moved by 10% or more. Searching 26 crossings in all coordinates changed their barriers by about 20% of their mean, and lowered 5 by over 0.1 eV. In a small cell, VASP's HSE06 repeated 172 sums of the two relaxation energies to 0.3% of their mean in the wider gaps, and to 0.5% in the narrower. In one more it ended in another electronic state, and was 55% higher. A barrier that rests on an extended curve is rough. Searching 61 defects again, with three times the random moves, found a lower state at 7 of their 183 stable charges (4%).", "definitions": "Q is the mass-weighted distance along the straight line from the higher charge's minimum (x = 0) to the lower's (x = 1). A charge's relaxation energy is its energy at the other's structure above its own minimum. Its phonon energy is from the cell's curvature along Q about that minimum, and its Huang–Rhys factor counts the phonons in its relaxation. A barrier on the curves is the least classical energy at which the two states meet, with the carrier at its band's edge. Tunnelling or a crossing off the line can make a real activation energy far lower, and a repulsive centre's field adds to it. Marcus's is (released − λ)²/4λ, for the mean relaxation energy λ, where the two are within twofold. A capture is inverted if it releases more than the final charge's relaxation energy. Light's energies are vertical ones, between the level and that band's edge. They're given where they lie in the gap and both charges keep the carrier on the defect, and don't show that it glows. A width is at half height, for a Gaussian. It takes one vibration along the line for all those in the cell, and so is narrower than they would give wherever soft and stiff ones both take part. A cross-section is for direct capture by many phonons alone, into one final structure, and is the coefficient over √(3kT/m), with the density-of-states mass. It leaves out capture through excited or hydrogen-like states, other vibrations, Auger capture and light, so a real one can be far larger. The carrier is taken to be in its band, though many oxides trap holes by themselves. A host's atom between the sites, with an empty site beside it, has sometimes just swung aside by about 1 Å, with its bonds whole. A small v is a vacancy.", "notes_with_values_in_HSE06_unless_they_name_another_method": ["In this host HSE06 traps a hole with no defect, about 0.12 eV from its band's edge. So a defect binds one only by as much as its level is deeper than that.", "Some of these results are doubtful; see the notes after them."], "band_gap_eV": {"HSE06": 2.6, "DD-r²SCAN": 3.52, "HISS": 3.55, "r²SCAN": 1.67}, "level_above_valence_band_eV": {"HSE06": 1.56, "DD-r²SCAN": 2.18, "HISS": 2.17, "r²SCAN": 0.91}, "distance_between_the_minima_u½Å": {"HSE06": 2.59, "DD-r²SCAN": 2.68, "HISS": 2.82, "r²SCAN": 2.36}, "longest_move_of_an_atom_Å": {"HSE06": 0.2, "DD-r²SCAN": 0.21, "HISS": 0.23, "r²SCAN": 0.17}, "part_of_each_relaxation_energy_from_ions_beyond_the_cell_eV": 0.22, "states": [{"charge": 1, "net_spin_μB": 1, "structure_in_HSE06": "One Ge lies on a 6-fold site of In, with 5 O at 1.92 to 1.99 Å and 1 N at 1.96 Å. One N lies 0.31 Å from a 4-fold site of O, with 1 Ge at 1.96 Å, 3 In at 2.21 to 2.50 Å and 4 O at 2.64 to 2.86 Å. Those two atoms are 1.96 Å apart.", "relaxation_energy_eV": {"HSE06": 0.97, "DD-r²SCAN": 1.07, "HISS": 1.18, "r²SCAN": 0.78}, "phonon_energy_meV": {"HSE06": 30, "DD-r²SCAN": 31, "HISS": 31, "r²SCAN": 30}, "Huang_Rhys_factor": {"HSE06": 28.0, "DD-r²SCAN": 30.0, "HISS": 34.0, "r²SCAN": 22.0}}, {"charge": 0, "net_spin_μB": 0, "structure_in_HSE06": "One Ge lies on a 6-fold site of In, with 1 N at 1.92 Å and 5 O at 1.98 to 2.01 Å. One N lies on a 4-fold site of O, with 1 Ge at 1.92 Å, 3 In at 2.15 to 2.19 Å and 2 O at 2.68 to 2.69 Å. Those two atoms are 1.92 Å apart.", "relaxation_energy_eV": {"HSE06": 1.12, "DD-r²SCAN": 1.2, "HISS": 1.32, "r²SCAN": 0.93}, "phonon_energy_meV": {"HSE06": 37, "DD-r²SCAN": 38, "HISS": 38, "r²SCAN": 36}, "Huang_Rhys_factor": {"HSE06": 27.0, "DD-r²SCAN": 29.0, "HISS": 32.0, "r²SCAN": 23.0}}], "electron_capture": {"reaction": "Ge_In–N_O(+1) + e⁻ → Ge_In–N_O(0)", "centre": "attractive", "energy_released_eV": {"HSE06": 1.05, "DD-r²SCAN": 1.34, "HISS": 1.37, "r²SCAN": 0.76}, "barrier_on_the_curves_eV": {"HSE06": 0.0, "DD-r²SCAN": 0.0, "HISS": 0.0, "r²SCAN": 0.01}, "Marcus's_barrier_eV": {"HSE06": 0.0, "DD-r²SCAN": 0.01, "HISS": 0.0, "r²SCAN": 0.0}, "emitted_light_eV": {"DD-r²SCAN": 0.14, "HISS": 0.06}, "absorbed_light_that_frees_the_carrier_eV": {"HSE06": 2.02, "DD-r²SCAN": 2.41, "HISS": 2.55, "r²SCAN": 1.54}, "doubts_on_the_cross_section": "The coupling along the line is very weak, as it is where symmetry forbids it, so other vibrations, or a band just past the edge, may carry the capture. An attractive centre often captures much faster through its hydrogen-like states.", "direct_multiphonon_cross_section_at_300_K_cm²": {"HSE06": 3.1e-16, "DD-r²SCAN": 3.3e-16, "HISS": 3.7e-16, "r²SCAN": 2e-16}, "its_range_among_the_hybrids_in_decades": 0.1, "in_HSE06": {"coupling_eV_per_u½Å": 0.0024, "coupling_taken_at": "Ge_In–N_O(0)", "Sommerfeld_factor_at_300_K": 7.3, "coefficient_at_300_K_cm³_per_s": 7.7e-09, "cross_section_cm²": {"150 K": 7.3e-16, "450 K": 1.8e-16}, "its_activation_energy_near_300_K_eV": -0.03}}, "hole_capture": {"reaction": "Ge_In–N_O(0) + h⁺ → Ge_In–N_O(+1)", "centre": "neutral", "energy_released_eV": {"HSE06": 1.56, "DD-r²SCAN": 2.18, "HISS": 2.17, "r²SCAN": 0.91}, "barrier_rests_on_an_extended_curve_in": "HISS and r²SCAN", "barrier_on_the_curves_eV": {"r²SCAN": 0.01}, "Marcus's_barrier_eV": {"HSE06": 0.06, "DD-r²SCAN": 0.24, "HISS": 0.17, "r²SCAN": 0.0}, "emitted_light_eV": {"HSE06": 0.59, "DD-r²SCAN": 1.11, "HISS": 1.0, "r²SCAN": 0.13}, "its_width_at_0_K_eV": {"HSE06": 0.44, "DD-r²SCAN": 0.46, "HISS": 0.49}, "absorbed_light_that_frees_the_carrier_eV": {"DD-r²SCAN": 3.38, "HISS": 3.49}, "doubts_on_the_cross_section": "With the coupling at Ge_In–N_O(0) instead, HSE06 gives 2.4e-17 cm².", "direct_multiphonon_cross_section_at_300_K_cm²": {"HSE06": 2.9e-16, "DD-r²SCAN": 5.1e-19, "HISS": 5.4e-18, "r²SCAN": 5.2e-15}, "its_range_among_the_hybrids_in_decades": 2.8, "in_HSE06": {"coupling_eV_per_u½Å": 0.012, "coupling_taken_at": "Ge_In–N_O(+1)", "Sommerfeld_factor_at_300_K": 1.0, "coefficient_at_300_K_cm³_per_s": 1.5e-09, "cross_section_cm²": {"150 K": 2.2e-16, "450 K": 4.2e-16}, "its_activation_energy_near_300_K_eV": 0.02}}, "agreement_between_methods": {"the_level_lies": {"in the gap's upper half": "HSE06, DD-r²SCAN, HISS and r²SCAN"}, "the_lower_barrier_on_the_curves_is": {"the electron's": "HSE06, DD-r²SCAN and HISS", "neither, within 0.05 eV or both too high": "r²SCAN"}, "the_electron's_capture_is": {"not inverted": "HSE06 and r²SCAN", "inverted": "DD-r²SCAN and HISS"}, "the_hole's_capture_is": {"inverted": "HSE06, DD-r²SCAN, HISS and r²SCAN"}, "range_of_λ_among_the_hybrids_as_percent_of_its_mean": 18}, "atoms_in_HSE06": {"orbital_that_takes_the_carrier": "By Löwdin's projections at x = 0.5 and one k-point, which can make like atoms differ, it has 63% on N1 (mostly p) and 8% on O3 (mostly p), and 1% on the half of the atoms that is furthest from the defect.", "bonds_and_near_distances_that_change_most_Å_from_+1_to_0": ["In3–N1 2.504 → 2.186", "In5–O3 2.256 → 2.151", "In3–O3 2.263 → 2.366", "O1–Ge1 1.925 → 2.009", "In4–O3 2.288 → 2.220", "In3–O6 2.164 → 2.230"], "columns": "atom | place at x = 0, in Å from the defect's middle | move to x = 1, in Å | moments at x = 0 and 1, in μB | Bader charges likewise", "nearest_atoms": ["Ge1 | -0.38 0.68 0.60 | 0.05 -0.02 -0.08 | 0.02 0.00 | 2.45 2.42", "N1 | 0.38 -0.68 -0.60 | 0.12 0.11 -0.11 | 0.73 0.00 | -1.18 -1.55", "O1 | -1.13 1.97 1.81 | -0.01 -0.01 0.00 | 0.00 0.00 | -1.31 -1.30", "O2 | -1.66 -0.56 1.40 | 0.01 -0.01 -0.02 | 0.01 0.00 | -1.31 -1.31", "O3 | 0.94 1.87 -0.27 | -0.03 0.15 0.07 | 0.07 0.00 | -1.29 -1.32", "O4 | 0.88 -0.10 1.93 | 0.00 0.00 -0.01 | 0.00 0.00 | -1.32 -1.32", "O5 | -1.62 1.52 -0.71 | 0.00 0.01 -0.02 | 0.00 0.00 | -1.31 -1.31", "In1 | -0.39 -1.81 -2.33 | 0.03 0.03 0.07 | 0.01 0.00 | 1.93 1.91", "In2 | 2.15 -1.46 0.55 | -0.04 0.01 -0.06 | 0.01 0.00 | 1.93 1.90", "In3 | 1.87 0.75 -2.00 | -0.08 -0.07 0.06 | 0.04 0.00 | 1.94 1.90", "O6 | 1.09 -0.62 -3.48 | -0.02 -0.02 -0.10 | 0.02 0.00 | -1.30 -1.32", "In4 | -0.38 3.19 -1.59 | 0.02 0.02 0.01 | 0.00 0.00 | 1.97 1.97", "In5 | 2.18 3.56 0.59 | -0.01 0.02 0.01 | 0.00 0.00 | 1.97 1.97"]}, "curves_in_HSE06": {"columns": "x | Q in u½Å | the cell's energy in eV above its own minimum, of Ge_In–N_O(+1) | of Ge_In–N_O(0). Brackets mark a point that the curve leaves out, as one charge's electrons are changing their state there or before it, and a dash one that wasn't obtained.", "points": ["-1.90 | -4.92 | 2.595 | –", "-1.39 | -3.59 | 1.397 | (3.648)", "-0.90 | -2.35 | 0.598 | (2.628)", "-0.43 | -1.13 | 0.139 | 1.681", "0.00 | 0.00 | 0.000 | 0.895", "0.25 | 0.65 | 0.046 | 0.528", "0.50 | 1.30 | 0.186 | 0.246", "0.75 | 1.94 | 0.419 | 0.065", "1.00 | 2.59 | 0.747 | 0.000", "1.37 | 3.56 | 1.411 | 0.165", "1.70 | 4.41 | (2.156) | 0.632", "2.01 | 5.21 | – | 1.440", "2.30 | 5.98 | – | 2.650"]}, "host_crystal": {"primitive_cell_Å": ["5.0785 5.0785 5.0785", "5.0785 -5.0785 -5.0785", "-5.0785 5.0785 -5.0785"], "supercell_matrix": [[-1, 1, 0], [-1, -1, -2], [-1, -2, -1]], "nearest_image_Å": 14.4, "means_over_directions_in_r²SCAN": {"optical_permittivity": 4.31, "static_permittivity": 10.5, "mean_longitudinal_optical_phonon_meV": 70}, "masses_of_one_band_and_valley_in_HSE06": {"electron": {"density_of_states": 0.22, "harmonic_mean": 0.22}, "hole": {"density_of_states": 5.0, "harmonic_mean": 4.4}}}, "notes_on_the_results": {"notes_with_values_in_HSE06_unless_they_name_another_method": ["Ge_In–N_O(+1) is never the lowest charge (a negative U), by at least 0.02 eV: +2 and 0 are equal at 1.58 eV from the valence band's edge, though their lowest states and its own aren't all on one kind of site."]}, "run_times": ["HSE06 relaxation and search for lower electronic states in our DFT code, 3 runs (160 atoms): 30 to 35 s each on one H100.", "HSE06 in our DFT code: both charges' relaxations, the points of both curves, and the searches for lower electronic states (160 atoms): 224 s on one H100.", "HSE06 relaxation of the perfect supercell, and band edges in the primitive cell, in our DFT code (160 atoms): 18 s on one H200.", "HSE06 electron–phonon couplings with the band edges in our DFT code (160 atoms): 277 s on one H100.", "DD-r²SCAN in our DFT code: both charges' relaxations, the points of both curves, and the searches for lower electronic states (160 atoms): 307 s on one H100.", "DD-r²SCAN relaxation of the perfect supercell, and band edges in the primitive cell, in our DFT code (160 atoms): 17 s on one H100.", "HISS in our DFT code: both charges' relaxations, the points of both curves, and the searches for lower electronic states (160 atoms): 320 s on one H100.", "HISS relaxation of the perfect supercell, and band edges in the primitive cell, in our DFT code (160 atoms): 38 s on one H200.", "r²SCAN in our DFT code: both charges' relaxations, the points of both curves, and the searches for lower electronic states (160 atoms): 1,184 s on 32 vCPUs (AMD EPYC 9755).", "r²SCAN relaxation of the perfect supercell, and band edges in the primitive cell, in our DFT code (160 atoms): 28 s on 32 vCPUs (AMD EPYC)."]}